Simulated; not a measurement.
{"formula": "Ba2Sr3As4", "space_group": "P2_1/c", "property": "point defect", "of": {"defect": "Ba vacancy"}, "method": {"name": "r²SCAN+rVV10 supercell at one k-point, searched from several starting structures in PBEsol, corrected for its size, and set against HSE06's band edges", "program": "VASP 6.6.1, with our DFT code for the band edges and the permittivity, and pydefect 0.10.1 for the correction", "known_error": "This sort of defect wasn't checked systematically, but donors' levels deeper than 0.1 eV were 0.4 eV from measured ones on average, and anion vacancies' 0.6 eV; formation energies were 0.5 eV off for Schottky and Frenkel pairs, nearly all in halides, and a like calculation of neutral oxygen vacancies was 0.8 eV off."}, "notes": ["Charges from +2 to −2 were calculated, in a supercell of 54 atoms whose images lie 11.8 Å apart. There, at one k-point, VASP relaxed ten defect structures with PBEsol, and then, with r²SCAN+rVV10, the best at each charge that the defect held. A relaxation stops, often at its first step in the second functional, once it is predicted to gain under 4 meV more in the first or 8 meV in the second, and that gain is counted. One that runs out of steps may have up to 50 meV left. The size correction (after Kumagai and Oba) uses a static permittivity of 18 to 21 by axis.", "Two or more of the vacancy's holes can bond the anions around it in many ways, and the search began from few of those. In our tests on cations' vacancies a wider one lowered some states by over 1 eV, and changed the stable charges of 25 of 38, mostly by adding a positive one low in the gap. So at the charges that hold that many holes the energy may be too high, and a stable charge or a level may be missing or wrong. Whether a charge more positive than −1 is stable isn't known, since that turns on an energy that this method can't give."], "caution": "Some of these results are doubtful; see the notes after them.", "structure": {"cell": {"a": 8.911, "b": 8.352, "c": 8.284, "beta": 114.13}, "sites": [["Ba", "4e", 0.3058, 0.1785, 0.4529], ["Sr", "2a", 0, 0, 0], ["Sr", "4e", 0.2854, 0.6516, 0.288], ["As", "4e", 0.003, 0.1085, 0.6097], ["As", "4e", 0.3954, 0.5349, 0.6785]], "relaxed_in": "r²SCAN+rVV10", "starting_structure": "a guess, made by putting other elements into another crystal's structure, and relaxing or resizing it with learned potentials"}, "values": {"host_band_gap_eV": 1.29, "stable_charges": [-1, -2], "further_charges_may_be_stable": true, "transition_levels": [{"charges": "-1/-2", "above_valence_band_eV": null, "below_conduction_band_eV": null}], "formation_energy_with_fermi_level_at_valence_band_top_eV": {"-1": null, "-2": 2.95}, "formation_energy_with_fermi_level_in_mid_gap_eV": 1.66, "growth_for_these_energies": {"favours_the_defect": "most", "chemical_potentials_from_elements_at_0_K_eV": {"Ba": -1.98}, "in_equilibrium_with": ["solid Ba₃As₄ (structure by analogy)", "solid SrAs from the Materials Project"]}, "opposite_growth": {"chemical_potentials_from_elements_at_0_K_eV": {"Ba": -1.18}, "in_equilibrium_with": ["solid Ba₅As₄ (structure by analogy)", "solid Sr₃As₂ (structure by analogy)"], "adds_to_formation_energy_eV": 0.8}}, "ground_state": {"method": "r²SCAN+rVV10", "program": "our DFT code", "energy_above_hull_meV_per_atom": 0, "magnetic_order": "none"}, "notes_on_the_results": {"notes": ["Aligned by the mean electrostatic potential, HSE06's valence-band top lies 0.22 eV below r²SCAN+rVV10's, and its conduction-band bottom 0.16 eV above r²SCAN+rVV10's, whose gap is 0.91 eV with the supercell's settings. Unless it is said below, a deep level stays put while those edges move, so its depth changes by that edge's shift.", "The level (−1/−2) isn't settled: at a charge of −1, its hole might trap itself in so polar a crystal, and no distortion that would trap it was calculated. At a charge of 0 the hole has a wide orbital made of the band's own states, so that hole's energy is counted from the valence-band top, and moves with it from r²SCAN to HSE06.", "At a charge of 0, its 6 nearest As (at first 3.23 to 3.52 Å away) move by up to 0.2 Å outwards, and its 2 nearest Sr (at first 3.67 to 3.92 Å away) move about 0.35 Å inwards. At a charge of −2, its 6 nearest As (at first 3.23 to 3.52 Å away) move by up to 0.2 Å outwards, and its 2 nearest Sr (at first 3.67 to 3.92 Å away) move about 0.35 Å inwards.", "These further numbers aren't settled. A state at a charge of −1 isn't counted, since a carrier might trap itself more deeply. If it is counted, then by r²SCAN+rVV10's own states, at 0, −1 and −2, (−1/−2) lies 0.25 eV above the valence-band top. A carrier in a wide orbital is counted from its band edge there, and moves with it from r²SCAN to HSE06. The energy of so spread a hole depends on the cell. At its one k-point, the perfect crystal's highest filled level lies 0.11 eV below the valence-band top.", "These numbers aren't settled, and are only for information. With the Fermi level at the valence-band top, the formation energy came out at 2.78 eV at a charge of 0 and 2.79 eV or less at −1. A bound isn't a run's energy, but that of the next charge with a weakly bound carrier added.", "The remaining notes are on the crystal's structure and ground state.", "At its size, the gap in r²SCAN+rVV10 is typically 20 to 40% too narrow, by our tests, and can be under half the real one."]}, "run_times": {"this_property": ["Our DFT code, r²SCAN single point (18 atoms, 16 k-points): 13 s on 4 vCPUs (Intel Xeon).", "Our DFT code, r²SCAN single point (18 atoms, 72 k-points): 20 s on 16 vCPUs (Intel Xeon).", "Our DFT code, r²SCAN single point with band energies, 4 runs (18 atoms, 16 k-points): from 10 s (bands at 20 k-points) to 20 s (bands at 55 k-points) on 16 vCPUs (Intel Xeon), summing to 61 s.", "Our DFT code, r²SCAN single point with band energies, 3 runs (18 atoms): from 24 s (16 k-points, bands at 5 k-points) to 43 s (36 k-points, bands at 4 k-points) on 4 vCPUs (Intel Xeon), summing to 92 s.", "Our DFT code, HSE06 single point with band energies (18 atoms, 36 k-points, bands at 7 k-points): 10 min on 32 vCPUs (Intel Xeon).", "Our DFT code, r²SCAN DFPT Γ-point phonons, permittivity and Born charges with their ground state (18 atoms, 40 k-points, 192-point k-mesh for the field's response in a reduced basis): 27 min on 16 vCPUs (Intel Xeon).", "pydefect, finite-size charge corrections, 10 runs: 2 to 3 s each on 4 vCPUs (AMD EPYC), summing to 23 s.", "Its runs, timed or not, include those on the perfect crystal, and any on an element, but not those behind its hull of competing phases."]}}